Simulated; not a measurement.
{"formula": "SrCrO4", "space_group": "Cmcm", "property": "electric field gradients and quadrupole couplings", "method": {"name": "r²SCAN", "program": "dft", "known_error": "In our tests on 74 crystals, 83 quadrupole couplings of various elements lay typically 10% from the measured ones, and within 25% four times in five, though small ones can be far off."}, "notes": ["The gradients are for atoms at rest. Vzz is the tensor's principal value of largest size. A coupling is the size of eQVzz/h, for the isotope's tabulated quadrupole moment Q (Stone, IAEA, INDC(NDS)-0833, 2021). A site's number counts its element's sites in the structure's order.", "The remaining notes are on the crystal's structure and ground state.", "In a chromate or an alkali metal's vanadate, the gap in r²SCAN can be too wide, as four were by 15 to 23% in our tests."], "structure": {"cell": {"a": 7.472, "b": 6.575, "c": 7.576}, "sites": [["Sr", "4c", 0, 0.1388, 0.25], ["Cr", "4c", 0, 0.6425, 0.25], ["O", "8f", 0, 0.2077, 0.5768], ["O", "8g", 0.1759, 0.4937, 0.25]], "relaxed_in": "r²SCAN", "starting_structure": "a calculated one from the Alexandria database"}, "values": {"sites": {"Sr": {"Vzz_1e21_V_per_m2": -2.92, "asymmetry": 0.61, "isotope": "87Sr", "quadrupole_coupling_size_MHz": 21.6, "highest_NQR_line_MHz": 3.48}, "Cr": {"Vzz_1e21_V_per_m2": -0.71, "asymmetry": 0.42, "isotope": "53Cr", "quadrupole_coupling_size_MHz": 2.56, "highest_NQR_line_MHz": 1.32}, "O1": {"Vzz_1e21_V_per_m2": 3.49, "asymmetry": 0.27, "Vzz_axis": "towards a neighbouring Cr", "isotope": "17O", "quadrupole_coupling_size_MHz": 2.16, "highest_NQR_line_MHz": 0.64}, "O2": {"Vzz_1e21_V_per_m2": 3.14, "asymmetry": 0.3, "Vzz_axis": "towards a neighbouring Cr", "isotope": "17O", "quadrupole_coupling_size_MHz": 1.94, "highest_NQR_line_MHz": 0.572}}}, "measured": ["Measured on SrCrO4 (P21/c): field gradient asymmetry 0.33 (for Sr, by nuclear magnetic resonance).", "Measured on SrCrO4 (P21/c): quadrupole coupling 35 MHz (for Sr, for ⁸⁷Sr, by nuclear magnetic resonance)."], "ground_state": {"method": "r²SCAN", "program": "dft", "energy_above_hull_meV_per_atom": 15, "magnetic_order": "none"}, "notes_on_the_results": {"notes": ["By Löwdin's projections, O1's p orbital along the axis of Vzz holds 1.50 electrons, and the two across it 1.62 each on average; O2's p orbital along the axis of Vzz holds 1.50 electrons, and the two across it 1.61 each on average. These counts move charge from anions to cations, so they compare only between sites with like neighbours, and to about 0.03 electron. In our tests an imbalance of under 0.2 electron followed the gradient poorly.", "The remaining notes are on the crystal's structure and ground state.", "The crystal lies 15 meV per atom above another structure of this formula, a measured one (COD 9014695) in space group P2_1/c."]}, "run_times": {"this_property": ["r²SCAN single point with electric field gradients (12 atoms, 216 k-points): 14 s on 4 vCPUs (AMD EPYC).", "r²SCAN single point (12 atoms, 216 k-points): 20 s on 4 vCPUs (AMD EPYC).", "Together these used 2.3 vCPU-minutes."]}}